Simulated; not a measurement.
{"formula": "Ba3SiO", "space_group": "Pnma", "property": "dielectric response", "method": {"name": "r²SCAN perturbation theory for the field, and r²SCAN+rVV10 finite displacements for the vibrations, at 0 K", "program": "dft", "known_error": "In our tests against measurements, in r²SCAN, electronic permittivities of main-group and closed-shell compounds were typically 4% too high (65 crystals), and static ones from 20 to 40 were 16% off (20, mostly measured at room temperature)."}, "notes": ["In our tests on crystals that have gaps under 1.5 eV and no Pb or Bi, the electronic permittivity was up to 40% off.", "The indices and the reflectance, at normal incidence, hold well below the gap and above the vibrations, and the polarisability is by Clausius and Mossotti's relation. A single permittivity is a mean over directions, and the single index and the reflectance follow from the mean electronic permittivity. The principal indices are listed lowest first, and the birefringence is their spread.", "Tensors have x along a and y in the plane of a and b, and a Born tensor is that of the atom at its site's listed position, with a row for each direction of the field. An element's sites are numbered in the structure's order.", "The listed frequencies are harmonic, at Γ and transverse, with each degenerate set given once. Stability away from Γ wasn't calculated."], "caution": "Some of these results are doubtful; see the notes after them.", "structure": {"cell": {"a": 7.574, "b": 10.689, "c": 7.505}, "sites": [["Ba", "4c", 0.0147, 0.25, 0.0726], ["Ba", "8d", 0.2161, 0.0378, 0.7153], ["Si", "4c", 0.4698, 0.25, 0.9904], ["O", "4a", 0, 0, 0]], "relaxed_in": "r²SCAN+rVV10", "starting_structure": "a calculated one from the Materials Project"}, "values": {"static_permittivity": 34.5, "electronic_permittivity": 13.8, "ionic_permittivity": 20.7, "refractive_index": 3.71, "principal_refractive_indices": [3.702, 3.716, 3.721], "birefringence": 0.019, "reflectance_below_the_gap": 0.331, "electronic_polarisability_Å3_per_formula_unit": 29.4, "static_permittivity_tensor": [[36.8, 0, 0], [0, 34.9, 0], [0, 0, 31.8]], "electronic_permittivity_tensor": [[13.8, 0, 0], [0, 13.7, 0], [0, 0, 13.8]], "born_charges_e": [{"site": "Ba1", "mean": 2.45, "tensor": [[2.44, 0, -0.12], [0, 2.5, 0], [-0.49, 0, 2.42]]}, {"site": "Ba2", "mean": 2.52, "tensor": [[2.54, 0.18, 0.05], [-0.21, 2.5, 0.14], [0.08, 0.11, 2.54]]}, {"site": "Si", "mean": -4.58, "tensor": [[-4.56, 0, -0.07], [0, -4.55, 0], [0.18, 0, -4.63]]}, {"site": "O", "mean": -2.92, "tensor": [[-2.95, -0.46, -0.23], [-0.07, -2.95, 0.56], [0.06, -0.21, -2.86]]}], "infrared_active_frequencies_cm-1": [44, 47, 61, 65, 75, 79, 89, 100, 111, 112, 115, 131, 145, 148, 181, 181, 184, 191, 195, 198, 289, 295, 296, 300, 308], "permittivity_that_each_adds": [0.58, 0.02, 0.9, 0.0, 0.6, 0.0, 0.04, 0.46, 0.05, 0.22, 0.22, 5.43, 4.16, 2.33, 0.27, 1.43, 0.16, 2.2, 1.31, 0.1, 0.07, 0.01, 0.03, 0.09, 0.0], "other_optical_frequencies_cm-1": [34, 35, 35, 37, 52, 54, 56, 63, 64, 68, 68, 68, 74, 91, 100, 101, 101, 104, 106, 107, 136, 142, 154, 156, 159, 168, 179, 184, 193, 197, 213, 294], "highest_polar_longitudinal_frequency_cm-1": 308}, "ground_state": {"method": "r²SCAN+rVV10", "program": "dft", "energy_above_hull_meV_per_atom": 0, "magnetic_order": "none"}, "notes_on_the_results": {"notes": ["The least direct gap is only 0.43 eV in r²SCAN, whose gaps are usually too narrow, so the electronic permittivity and the figures that follow from it may be too large. In our tests r²SCAN's ε∞ was 7% above measurement in GaAs, but 29% in Cu₂O, whose band edge has d states.", "Of the 20.7 that the ions add to the mean permittivity, 5.43 comes from the vibration at 131 cm⁻¹ (kinetic energy 87% Si and 12% Ba), 4.16 from that at 145 cm⁻¹ (84% Si and 14% Ba) and 2.33 from that at 148 cm⁻¹ (87% Si and 10% Ba). The lowest vibration that adds 0.1 or more is at 44 cm⁻¹ (97% Ba), and adds 0.58. The polar vibrations' mean frequency, weighted by what each adds and taken over inverse squares, is 116 cm⁻¹.", "The lowest optical vibration's kinetic energy is 98% Ba, and the highest one's 98% O.", "The structure's symmetry forbids piezoelectricity.", "The remaining notes are on the crystal's structure and ground state.", "In r²SCAN+rVV10, a gap as narrow as this crystal's is often half the real one, or less."]}, "run_times": {"this_property": ["r²SCAN+rVV10 finite-difference Γ-point phonons with their ground state (20 atoms, 72 k-points): 6.0 min on 16 vCPUs (AMD EPYC).", "r²SCAN DFPT permittivity and Born charges with their ground state (20 atoms, 72 k-points, 486-point k-mesh for the density and further k-points of its own for the field's response): 3.0 min on 16 vCPUs (AMD EPYC).", "Together these used 2.4 vCPU-hours."]}}